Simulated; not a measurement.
{"formula": "CrTi6O12", "space_group": "P-1", "property": "a calculation that gave no result", "of": {"calculation": "the phonons' Boltzmann equation", "settings": {"functional": "r2SCAN+U", "temperature": 300, "grain": 100}}, "method": {"name": "the phonons' Boltzmann equation, for the crystal as relaxed in r²SCAN+U (U = 1 eV on Cr and 1.4 eV on Ti)", "program": "dft"}, "notes": ["The remaining notes are on the crystal's structure and ground state.", "In our tests on oxides, the gap in r²SCAN with a U missed measured ones by 0.5 eV on average, and was about as often too wide as too narrow.", "r²SCAN+U can choose the wrong magnetic order, or give one to a crystal that really has none.", "With a U, an order of the d orbitals can distort a crystal far more than it really does."], "caution": "Some of these results are doubtful; see the notes after them.", "structure": {"cell": {"a": 5.836, "b": 5.886, "c": 11.752, "alpha": 100.12, "beta": 99.38, "gamma": 100.09}, "sites": [["Cr", "1a", 0, 0, 0], ["Cr", "1b", 0, 0, 0.5], ["Ti", "2i", 0.1309, 0.3077, 0.3034], ["Ti", "2i", 0.1467, 0.3197, 0.8015], ["Ti", "2i", 0.3024, 0.614, 0.0695], ["Ti", "2i", 0.3044, 0.6122, 0.5599], ["Ti", "2i", 0.3827, 0.8596, 0.3506], ["Ti", "2i", 0.4004, 0.854, 0.8341], ["O", "2i", 0.0422, 0.9181, 0.3334], ["O", "2i", 0.0825, 0.8776, 0.8479], ["O", "2i", 0.0841, 0.3217, 0.4706], ["O", "2i", 0.0919, 0.3153, 0.9602], ["O", "2i", 0.173, 0.5803, 0.2154], ["O", "2i", 0.1901, 0.5595, 0.7039], ["O", "2i", 0.3158, 0.9319, 0.5358], ["O", "2i", 0.3195, 0.9572, 0.0645], ["O", "2i", 0.4101, 0.1764, 0.7837], ["O", "2i", 0.4291, 0.1807, 0.2971], ["O", "2i", 0.4319, 0.5909, 0.9074], ["O", "2i", 0.439, 0.5794, 0.4154]], "relaxed_in": "r²SCAN+U (U = 1 eV on Cr and 1.4 eV on Ti)", "starting_structure": "a calculated one from the Alexandria database"}, "ground_state": {"method": "r²SCAN+U", "program": "dft", "energy_above_hull_meV_per_atom": 18, "magnetic_order": "ferromagnetic"}, "notes_on_the_results": {"notes": ["Those differ slightly, which adds to the error of any difference between the runs, and can by itself fail a check.", "The conductivity isn't settled, since in 4 of the 35 pairs of displaced supercells the electrons settled with other magnetic moments than the crystal's at rest.", "The remaining notes are on the crystal's structure and ground state.", "The crystal's relaxation began in space group R-3 with 19 atoms in the primitive cell, and didn't keep that symmetry."]}, "run_times": {"this_calculation": ["Drawing of randomly displaced supercells: 19 s on 4 vCPUs (AMD EPYC).", "r²SCAN+U single point, 60 runs (spin-polarised): from 5.5 min (228 atoms, 3 k-points) to 2.6 h (380 atoms, 4 k-points) on 16 vCPUs, summing to 33 h.", "r²SCAN+U single point, 7 runs (380 atoms, spin-polarised): from 25 min (4 k-points) to 77 min (3 k-points) on 32 vCPUs, summing to 5.7 h.", "r²SCAN+U single point (228 atoms, 3 k-points, spin-polarised): 81 min on 16 vCPUs (Intel Xeon).", "r²SCAN+U single point, 2 runs (spin-polarised): 61 min (228 atoms, 6 k-points) and 96 min (304 atoms, 4 k-points) on 32 vCPUs (Intel Xeon).", "r²SCAN+U single point, unfinished, 2 runs (380 atoms, 3 k-points, spin-polarised): 5.0 h each on 32 vCPUs (Intel Xeon).", "r²SCAN+U single point, with its SCF unconverged, 4 runs (304 atoms, spin-polarised): from 71 min (4 k-points) to 5.5 h (3 k-points) on 32 vCPUs, summing to 13 h.", "r²SCAN+U single point, out of memory, 2 runs (304 atoms, spin-polarised): 30 s (3 k-points) and 47 s (4 k-points) on 32 vCPUs (Intel Xeon).", "Together these used 1543 vCPU-hours."]}}